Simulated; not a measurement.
{"material": "amorphous Al₆₉B₂₁Li₅Si₅ oxide", "family": "silicate glasses and oxynitrides", "design": {"base": "Al", "second": "Si", "second_percent": 5, "third": "B", "third_percent": 21, "fourth": "Li", "fourth_percent": 5, "nitrogen": 0}, "nominal_atomic_percent": {"Al": 27.88, "B": 8.48, "Li": 2.02, "O": 59.6, "Si": 2.02}, "method": "One cell of this glass, which learned potentials quenched from the melt and DFT then relaxed. One cell's values scatter about the glass's. Springs kept the hot anions from pairing. So fast a quench leaves more disorder than a real glass has, and the composition may really crystallise or unmix. VASP then calculated the cells in r²SCAN+rVV10 at one k-point, without spin. A cell counts as relaxed if no force is over 0.15 eV/Å. A learned potential proposes how the ions follow a strain or a field, and directions in which it slides are pinned. That can leave one cell's modulus a fifth too high. The moduli are Voigt's averages, an upper bound. Neighbours are counted within 1.32 times the cation's usual distance to its three nearest anions, and their means are over the cations. The mean bond length averages each kind of bond's median. The formation energy is from the elements' crystals and molecules, whose runs had their own cutoff and k-meshes, with no correction. The electrons' responses are plain r²SCAN's. The spectrum is of independent electrons on a finer mesh, with the empty bands raised by HSE06's shift. Tauc's line is fitted where α is 30,000 to 200,000 per cm, and no gap is given where it ends well below the cells' lowest transitions. The index is at 633 nm, from ε∞ in a finite field, with that spectrum's dispersion.", "check_against_measurements": {"summary": "Against measurements on dense films and bulk glasses of oxides and oxynitrides, this method's mean error, and its root-mean-square error in a change, were: density 1% low and 5% (45 cases); Young's modulus 18% low and 21% (29 cases); index 1% high and 3% (34 cases); dielectric constant κ 3% low and 37% (76 cases); Tauc gap 13% low and 23% (31 cases, and 1 with no value). Over amorphous materials of all sorts, they were 1% high and 2% for 50 bond lengths, and 1% high and 13% for 53 coordination numbers. No formation energy or thermal conductivity was compared.", "properties": {"density": {"bar": "met", "least_change_taken_as_resolved": "12%"}, "Young's modulus": {"bar": "missed, with an error in a change of 21% (23% among films), against a bar of 11% and 64% for predicting no change", "least_change_taken_as_resolved": "26%"}, "refractive index": {"bar": "missed, with an error in a change of 4.1% among films, against a bar of 3.5% and 19% for predicting no change", "least_change_taken_as_resolved": "7%"}, "dielectric constant κ": {"bar": "missed, with an error in a change of 37% (45% among films), against a bar of 15% and 90% for predicting no change", "least_change_taken_as_resolved": "57%"}, "Tauc gap": {"bar": "missed, with an error in a change of 23%, against a bar of 9% and 39% for predicting no change", "least_change_taken_as_resolved": "26%"}, "mean bond length": {"bar": "missed, with an error in a change of 2.7% among films, against a bar of 2% and 22% for predicting no change", "least_change_taken_as_resolved": "4%"}, "mean coordination number": {"bar": "missed, with an error in a change of 13% (15% among films), against a bar of 10% and 69% for predicting no change", "least_change_taken_as_resolved": "17%"}}}, "atoms_in_the_cell": {"Al": 28, "B": 8, "Li": 2, "O": 59, "Si": 2}, "density_g_per_cm3": 2.803, "youngs_modulus_gpa": 113.854, "mean_coordination": 4.2, "mean_bond_length_angstrom": 1.736, "formation_energy_ev_per_atom": -3.014, "bulk_modulus_gpa": 87.504, "shear_modulus_gpa": 44.365, "failures": [], "structure_from_the_learned_potential": {"cubic_cell_side_angstrom": 10.33, "positions_angstrom": {"Al": [[4.071, 9.81, 7.93], [4.954, 4.635, 7.526], [0.165, 6.011, 5.722], [7.92, 6.077, 7.226], [1.787, 6.199, 3.29], [1.368, 8.912, 9.202], [10.061, 0.693, 5.325], [0.318, 0.45, 1.068], [4.594, 6.438, 3.801], [7.568, 5.627, 3.939], [7.508, 1.629, 1.42], [1.897, 5.95, 8.48], [1.044, 2.504, 3.378], [0.302, 3.474, 0.158], [9.832, 5.014, 2.52], [5.532, 7.403, 6.585], [7.833, 9.353, 0.882], [5.719, 4.197, 0.086], [2.939, 0.945, 2.204], [6.347, 1.991, 8.813], [8.13, 8.381, 5.466], [9.0, 8.632, 8.659], [5.819, 2.658, 5.12], [4.118, 6.998, 9.193], [0.292, 7.72, 0.897], [6.04, 6.594, 1.404], [10.06, 4.341, 8.013], [0.158, 1.357, 8.575]], "B": [[1.148, 2.633, 6.242], [8.308, 7.864, 2.65], [7.532, 1.248, 6.116], [4.092, 8.783, 2.015], [8.303, 5.123, 10.23], [8.406, 2.711, 4.002], [0.73, 8.395, 4.716], [5.548, 10.036, 5.799]], "Li": [[2.898, 4.008, 5.665], [2.961, 9.28, 4.72]], "O": [[8.506, 5.323, 8.889], [5.214, 0.502, 9.04], [5.247, 3.222, 3.625], [0.479, 1.516, 6.767], [4.41, 9.007, 0.659], [7.654, 2.588, 5.35], [0.971, 4.728, 9.34], [1.2, 0.895, 2.518], [6.126, 0.886, 5.408], [8.027, 8.651, 3.752], [6.399, 0.225, 1.159], [6.15, 5.949, 7.483], [8.887, 0.59, 1.001], [2.882, 2.607, 2.856], [5.451, 3.545, 8.779], [8.475, 0.182, 5.837], [8.681, 6.454, 2.859], [10.196, 9.958, 8.574], [4.325, 7.514, 2.432], [7.061, 7.942, 1.714], [0.623, 5.235, 4.177], [7.095, 5.281, 0.547], [2.414, 7.394, 9.417], [6.042, 5.797, 3.066], [0.869, 1.709, 10.239], [1.172, 3.772, 6.935], [7.262, 1.527, 7.458], [4.755, 8.171, 8.043], [8.544, 4.165, 3.701], [1.785, 2.513, 5.05], [1.818, 7.747, 4.138], [9.763, 2.073, 4.21], [4.991, 6.174, 0.07], [9.288, 4.645, 0.71], [0.532, 3.559, 2.034], [9.28, 8.479, 1.725], [9.977, 7.678, 5.169], [1.202, 6.438, 7.008], [6.843, 2.592, 0.111], [3.624, 9.759, 2.848], [3.921, 1.24, 0.83], [9.61, 2.869, 8.864], [7.632, 9.034, 9.562], [7.392, 6.548, 5.421], [7.654, 2.087, 3.017], [3.332, 5.179, 3.394], [9.246, 5.08, 6.58], [2.491, 10.008, 8.467], [8.403, 7.817, 7.233], [0.862, 6.338, 1.819], [6.314, 8.908, 5.921], [4.78, 3.598, 6.163], [3.608, 5.548, 8.162], [4.483, 3.974, 1.248], [1.185, 9.28, 0.654], [0.827, 9.735, 4.901], [4.243, 10.061, 6.183], [10.246, 7.636, 9.491], [4.4, 6.917, 5.393]], "Si": [[4.042, 3.731, 2.732], [4.987, 0.185, 0.333]]}}, "structure_relaxed_by_dft": {"cubic_cell_side_angstrom": 10.321, "positions_angstrom": {"Al": [[4.07, 9.807, 7.913], [4.945, 4.646, 7.514], [0.165, 6.004, 5.721], [7.919, 6.074, 7.225], [1.796, 6.19, 3.283], [1.368, 8.909, 9.188], [10.059, 0.69, 5.333], [0.315, 0.444, 1.071], [4.599, 6.423, 3.807], [7.562, 5.615, 3.949], [7.506, 1.63, 1.403], [1.9, 5.946, 8.489], [1.046, 2.5, 3.383], [0.307, 3.47, 0.168], [9.824, 5.014, 2.518], [5.541, 7.39, 6.578], [7.819, 9.34, 0.883], [5.706, 4.202, 0.073], [2.929, 0.945, 2.194], [6.332, 1.994, 8.799], [8.128, 8.395, 5.469], [8.987, 8.624, 8.655], [5.819, 2.66, 5.108], [4.122, 7.009, 9.193], [0.305, 7.717, 0.896], [6.036, 6.583, 1.409], [10.052, 4.346, 8.008], [0.139, 1.357, 8.578]], "B": [[1.148, 2.631, 6.247], [8.308, 7.859, 2.656], [7.524, 1.239, 6.11], [4.09, 8.773, 2.016], [8.3, 5.119, 10.22], [8.411, 2.709, 3.995], [0.733, 8.384, 4.72], [5.537, 10.024, 5.774]], "Li": [[2.903, 4.019, 5.644], [2.924, 9.329, 4.714]], "O": [[8.508, 5.326, 8.879], [5.203, 0.505, 9.025], [5.244, 3.198, 3.605], [0.467, 1.516, 6.775], [4.409, 8.991, 0.653], [7.652, 2.581, 5.342], [0.979, 4.718, 9.342], [1.192, 0.89, 2.522], [6.115, 0.887, 5.39], [8.039, 8.658, 3.754], [6.39, 0.23, 1.158], [6.153, 5.946, 7.495], [8.877, 0.581, 0.988], [2.875, 2.601, 2.853], [5.434, 3.544, 8.76], [8.467, 0.164, 5.83], [8.675, 6.445, 2.868], [10.179, 9.95, 8.572], [4.324, 7.504, 2.445], [7.05, 7.937, 1.72], [0.631, 5.234, 4.176], [7.087, 5.276, 0.537], [2.416, 7.397, 9.417], [6.042, 5.78, 3.063], [0.86, 1.706, 10.236], [1.174, 3.775, 6.936], [7.248, 1.517, 7.451], [4.758, 8.169, 8.028], [8.546, 4.163, 3.703], [1.786, 2.505, 5.052], [1.819, 7.734, 4.134], [9.764, 2.073, 4.22], [4.988, 6.174, 0.074], [9.285, 4.648, 0.715], [0.531, 3.553, 2.038], [9.275, 8.466, 1.713], [9.967, 7.67, 5.176], [1.182, 6.43, 7.025], [6.831, 2.593, 0.102], [3.626, 9.76, 2.844], [3.901, 1.233, 0.814], [9.593, 2.873, 8.861], [7.614, 9.023, 9.551], [7.376, 6.548, 5.421], [7.673, 2.086, 2.997], [3.334, 5.169, 3.384], [9.234, 5.071, 6.567], [2.487, 9.999, 8.447], [8.393, 7.814, 7.229], [0.868, 6.333, 1.817], [6.305, 8.894, 5.901], [4.79, 3.62, 6.141], [3.608, 5.556, 8.166], [4.472, 3.969, 1.234], [1.194, 9.275, 0.652], [0.84, 9.727, 4.918], [4.23, 10.048, 6.163], [10.237, 7.637, 9.488], [4.402, 6.851, 5.415]], "Si": [[4.036, 3.722, 2.719], [4.979, 0.184, 0.326]]}}, "run_times": ["melt and quench on the learned potential PET-MAD-S 1.6 (with VASP's single points, to correct its pressure), 6 runs (99 atoms): 5,505 to 9,036 s each on 4 vCPUs (AMD EPYC).", "r²SCAN+rVV10 relaxation in VASP, 6 runs (99 atoms): 163 to 348 s each on 16 vCPUs (AMD EPYC, Intel Xeon).", "r²SCAN response to a field in VASP, 4 runs (99 atoms): 351 to 936 s each on 16 vCPUs (AMD EPYC, Intel Xeon).", "r²SCAN+rVV10 force constants in VASP, 4 runs (99 atoms): 290 to 483 s each on 16 vCPUs (AMD EPYC, Intel Xeon).", "r²SCAN+rVV10 elastic constants in VASP, with no result: 639 s on 16 vCPUs (Intel Xeon).", "HSE06 levels in VASP, 4 runs (99 atoms): 104 to 148 s each on 16 vCPUs (AMD EPYC).", "r²SCAN optical spectrum in VASP, 4 runs (99 atoms): 251 to 395 s each on 16 vCPUs (AMD EPYC, Intel Xeon).", "r²SCAN+rVV10 elastic constants in VASP, 5 runs (99 atoms): 552 to 1,103 s each on 16 vCPUs (AMD EPYC)."]}